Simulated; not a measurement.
{"formula": "C3H3CuN2", "space_group": "P2_1/c", "property": "spin–orbit splittings at the band edges", "method": {"name": "r²SCAN with spin–orbit coupling", "program": "dft", "known_error": "In our tests on 11 semiconductors with no atom heavier than tellurium, r²SCAN's split-off energies were typically 5% under the measured ones (in Carrier and Wei, arXiv:cond-mat/0403409), while its gaps are usually too narrow, and its spin splittings have had only one test against measurement (Sakano et al., arXiv:1205.3005)."}, "notes": ["The bands, and so the gap, were made self-consistent with spin–orbit coupling, with no atom moved.", "The crystal has an inversion, which with time reversal keeps every level twofold, so no band's spins are split.", "Coordinates of k are in the reciprocal axes of the conventional cell.", "The remaining notes are on the crystal's structure and ground state.", "The gap in r²SCAN+rVV10 is typically 20 to 30% too narrow, by our tests."], "structure": {"cell": {"a": 8.327, "b": 7.955, "c": 7.504, "beta": 117.07}, "sites": [["Cu", "4e", 0.1137, 0.0614, 0.1542], ["C", "4e", 0.0126, 0.1417, 0.8457], ["C", "4e", 0.2914, 0.5557, 0.1773], ["C", "4e", 0.4799, 0.5506, 0.2277], ["N", "4e", 0.0604, 0.2461, 0.2808], ["N", "4e", 0.3686, 0.0475, 0.2309], ["H", "4e", 0.2277, 0.6655, 0.0845], ["H", "4e", 0.2239, 0.0577, 0.595], ["H", "4e", 0.2742, 0.5627, 0.313]], "relaxed_in": "r²SCAN+rVV10", "starting_structure": "a measured one from the Crystallography Open Database"}, "values": {"r²SCAN_gap_without_the_coupling_eV": 2.6, "r²SCAN_gap_with_the_coupling_eV": 2.6, "valence_top_at": "near k = (0.48, 0.38, −0.25)", "conduction_bottom_at": "Γ", "valence_spin_splitting_meV": 0, "valence_spin_splitting_coefficient_α_eV_Å": 0, "conduction_spin_splitting_meV": 0, "conduction_spin_splitting_coefficient_α_eV_Å": 0}, "ground_state": {"method": "r²SCAN+rVV10", "program": "dft", "energy_above_hull_meV_per_atom": 269, "magnetic_order": "none"}, "notes_on_the_results": {"notes": ["Without the coupling, neither edge is a threefold level that lies clear of the other bands, so no split-off energy is given.", "The remaining notes are on the crystal's structure and ground state.", "Its volume ends 8% smaller than in the measured structure from which it began. The calculation leaves out thermal and zero-point expansion."]}, "run_times": {"this_property": ["r²SCAN single point (36 atoms, 3×3×3 k-mesh): 17 s on 4 vCPUs (AMD EPYC).", "r²SCAN single point (36 atoms, 90 k-points): 13 s on 16 vCPUs (AMD EPYC).", "r²SCAN single point with band energies, 2 runs (36 atoms, 3×3×3 k-mesh): 14 s (bands at 74 k-points) and 16 s (bands at 45 k-points) on 16 vCPUs (AMD EPYC).", "r²SCAN+SOC single point with band energies (36 atoms, 3×3×3 k-mesh, with a search for the band edges over many further k-points): 25 s on 16 vCPUs (AMD EPYC).", "Together these used 19 vCPU-minutes."]}}